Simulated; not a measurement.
{"formula": "Y3Sc5", "space_group": "Pmm2", "property": "orbital make-up of the electronic states", "method": {"name": "r²SCAN, with Löwdin's projections of the states", "program": "our DFT code", "known_error": "In our tests on 61 crystals, our DFT code and VASP agreed within 0.05 eV on a centre and 1 point on a share nine times in ten, but another choice of orbitals often changes a share by 10 to 60% of itself, and typically moves a centre by 0.1 eV, or by 0.3 for an early metal's d and 0.7 for a metal's p."}, "notes": ["Our DFT code projects the states on free atoms' orbitals, made orthogonal by Löwdin's method, and our own script averages over energy, so counts and shares are approximate.", "A shell's centre is the mean energy of the middle 80% of its filled states, over all its element's atoms, and its marks are the means around their 10% and 90% points. Its count includes its share of the bonds, so a formally empty shell has one too.", "Energies are from the Fermi level, and states are counted down to −17 eV. A shell may have gaps between its marks, so its centre is a mean and needn't be a level. Weight in a distant band can pull a mark far out, and the centre too.", "Densities of states are of both spins, and are converged to about 5%, except beside narrow peaks and in dips. Those at the Fermi level are averaged over about 0.1 eV, so beside a steep edge they take in its tail.", "The rest of the states lies in shells that aren't named, such as most elements' outer s, or in no orbital, as between the atoms. Most metals' empty p shells aren't projected on, so their neighbours' counts and shares take in part of that weight.", "The d shells of Y and Sc are wide enough to take in part of the neighbours' states, so their weight in the filled states and at the Fermi level can be too high.", "The remaining notes are on the crystal's structure and ground state.", "r²SCAN can give a metal moments that are too large, or that the real one lacks, and can choose the wrong order."], "values": {"filled_shells": {"Y 4d": {"electrons_per_atom": 2.2, "centre_eV": -1.04, "lower_mark_eV": -2.2, "upper_mark_eV": -0.2}, "Sc 3d": {"electrons_per_atom": 1.8, "centre_eV": -0.91, "lower_mark_eV": -2.0, "upper_mark_eV": -0.2}}, "states_at_the_fermi_level_per_eV_per_atom": 0.93, "mean_states_per_eV_per_atom_in_ranges_from_the_fermi_level": {"−1.5 to 0 eV": 1.2, "−0.3 to 0 eV": 0.91, "0 to 0.3 eV": 0.98, "0 to 1.5 eV": 1.67}, "shares_at_the_fermi_level_percent": {"Sc 3d": 53, "Y 4d": 35, "the rest": 13}, "states_at_the_fermi_level_per_eV_per_atom_of_its_element": {"Y 4d": 0.87, "Sc 3d": 0.78}}, "structure": {"cell": {"a": 3.435, "b": 5.505, "c": 11.874}, "sites": [["Y", "1a", 0, 0, 0], ["Y", "1b", 0, 0.5, 0.1778], ["Y", "1c", 0.5, 0, 0.2739], ["Sc", "1a", 0, 0, 0.5197], ["Sc", "1b", 0, 0.5, 0.6798], ["Sc", "1c", 0.5, 0, 0.7527], ["Sc", "1d", 0.5, 0.5, 0.4416], ["Sc", "1d", 0.5, 0.5, 0.9145]], "relaxed_in": "r²SCAN", "starting_structure": "a calculated one from the Alexandria database"}, "ground_state": {"method": "r²SCAN", "program": "our DFT code", "energy_above_hull_meV_per_atom": 43, "magnetic_order": "ferromagnetic"}, "notes_on_the_results": {"notes": ["Within 1.5 eV of the Fermi level the density of states, per eV and atom and averaged over about 0.1 eV, is highest (2.18) at +1.35 eV. Within 1.5 eV of the Fermi level it is lowest (0.88) at the lower end of that range."]}, "run_times": {"this_property": ["Our DFT code, r²SCAN single point with density of states (8 atoms, 210 k-points, 1,368-point k-mesh for the density of states, spin-polarised): 74 s on 16 vCPUs (AMD EPYC)."]}}